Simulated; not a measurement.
{"defect": "a vacancy of O", "place": "7.2 Å from the electrode's outer plane at interface 2, in the monoclinic HfO₂", "stack": "monoclinic HfO₂(010) between TiN(001) electrodes", "series": ["A vacancy of O (3-fold in the interior), in a stack of monoclinic HfO₂(010) between TiN(001) electrodes, by its depth"], "model": "The clean cell has 288 atoms and an area of 107 Å², with sides of 10.6 and 10.7 Å. It repeats the electrode and the oxide with no vacuum, so it's a shorted capacitor with two interfaces, whose outer planes of metal are 21.5 Å apart. The electrode is 5 atomic planes of rock-salt TiN(001). It's strained by +2.5% and −3.0% in the plane, to fit the oxide, which has r²SCAN's lattice. The oxide has its exact formula, with no further oxygen for the electrode. From interface 1 to 2, its planes of 8 cations have 12, 12, 16, 16, 16, 16, 13 and 11 O atoms before, between and after them. The electrode has drawn O outwards, so that the oxide's outer layers are rebuilt and have O vacancies of their own. The learned potential PET-MAD annealed its faces from 2200 K, with springs that kept the electrode whole and the layers from mixing. r²SCAN took the lowest of 3 such stacks, tried 14 local disturbances on it (none of the last round lowered it by over 0.06 eV), and relaxed its atoms and period. It is one model, and a real interface has many structures. ", "method": "Plane-wave PAW DFT, with waves that fade out about a cutoff of 510 eV and end at 561, a shifted 2×2×1 k-mesh and 0.2 eV of Gaussian smearing, extrapolated to none. The meta-GGA r²SCAN and the screened hybrid HSE06 each relaxed all the atoms, and the meta-GGA LAK is a single point on r²SCAN's structures. Each functional's last run had a search for lower electronic states, and a free spin unless a note says otherwise. A hybrid gives the oxide the widest gap of these, and is the least suited to the metal. The learned potential PET-MAD relaxed 9 starts at this site. r²SCAN relaxed 1 of the resulting forms and the unrelaxed site, and then the lowest with its ions moved as for a higher and a lower charge. HSE06 began from r²SCAN's lowest, from any near rival of another charge, from the unrelaxed site, and with those moves if a level lay near the Fermi level. Before r²SCAN's lowest form was chosen, another learned potential relaxed 64 distortions of the best so far, which gave no new form to try. The lattice is the clean stack's. Every formation energy includes r²SCAN's step to a 4×4×1 mesh, which is −0.00 eV. The oxide's band edges are its bulk's in the same functional, lined up by the potential at its inner atoms. The cell is neutral, so any charge on the defect comes from the electrodes, whose Fermi level sets it. Every value is for this cell's 9.4 × 10¹³ defects per cm², with no correction to a lone defect. Inside the oxide that density favours smaller charges, lowers a positive defect's levels and raises a negative one's. No value has vibrations or temperature.", "known_errors": "Against 10 measured barriers for electrons, in stacks with stoichiometric interfaces, HSE06 was 1.34 eV off on average (42% of their size), mostly too low. That failed our check, as it did no better between like cases than predicting no change. Against 8 measured barriers for electrons, in stacks with oxidised interfaces, HSE06 was 0.80 eV off on average (25% of their size), mostly too low. That failed our check, as it did no better between like cases than predicting no change. A defect's shift of the barrier had the measured sign in 9 of 9 cases in HSE06, as a median over sites, though 7 of those medians were under 0.1 eV. No formation energy or size of a shift was checked. Where this model's barriers differ from a real gate's, a defect inside the oxide can take another charge there, and its energy differs by about its charge times that. In r²SCAN, doubling the cell's area (at one k-point) lowered the formation energies of charged defects inside the oxide by 0.07 to 0.21 eV in HfO₂ (four cases, averaging 3.5% of their mean size) and by 0.4 to 0.5 eV in SiO₂ (three, 23%). It moved two in amorphous Al₂O₃ by −0.1 and +0.7 eV, the second of which had rebuilt the small cell's glass, and two at an interface by up to 0.06 eV. A harder search, from other random starts, agreed within 0.02 eV in 22 of 23 sampled cases, and lowered one O vacancy in a glass by 1.4 eV (23%). Both used only PET-MAD. Further starts from another learned potential lowered 5 of 50 cases by over 0.1 eV, by a median of 0.4 eV (19%) and up to 4.8, and the method says whether this case had those. No search annealed, so a lower form can still be missed, above all in a glass.", "notes": ["The clean oxide has filled states of its own in its gap, 0.6 eV under the Fermi level in r²SCAN."], "conventions": "A formation energy exchanges atoms with O₂ molecules. Edges and peaks count from the Fermi level, and the near atoms' places from the defect, with z rising through the oxide from interface 1 to 2. The barrier runs from the Fermi level to the oxide's conduction edge, and HSE06's is for its own relaxed stack. The bands' shift fades towards a far electrode because the two are shorted. A peak is one in the density of Kohn–Sham states on the oxide's atoms near the defect, between −5 and +2.8 eV, and isn't a charge transition level. An orbital of both spins that lay wholly on those atoms would count as two states. The defect's charge state counts from the clean site, and is inferred from the count of electrons, the spin and the electrode's gain of Bader electrons, where those agree. Other charge states are given if they were found within 0.7 eV in r²SCAN, or 0.35 in HSE06. The electrode's gain is a tenth to four fifths of the charge, since the oxide's polarisation offsets part of it, and its outer layer can take part. The energy of moving this site's O atom elsewhere is the vacancy's formation energy plus that of the O in its new place, in a separate cell with r²SCAN's structure, so the two don't interact. A negative scavenging energy means that the electrode's interior would take it. An O that is added at the interface often takes another's site and pushes that one along it or into the oxide, so its energy depends on this model's structure.", "the_site_in_the_clean_stack_in_r²SCAN": [{"atom": "O234", "bonds_angstrom": ["Hf 2.04", "Hf 2.06", "Hf 2.15"], "bader_charge": -1.34}], "formation_energy_eV": {"HSE06": 6.6, "LAK": 6.79, "r²SCAN": 6.88}, "inferred_charge_state": {"HSE06": "0", "LAK": "0", "r²SCAN": "0"}, "scavenging_energies_eV": {"on an inner site of the electrode's N, which is pushed towards the interface or into it": {"HSE06": 6.97, "LAK": 7.06, "r²SCAN": 6.97}, "in a vacancy of N that the electrode already has": {"HSE06": 2.59, "LAK": 2.35, "r²SCAN": 2.32}}, "agreement_of_the_functionals": {"formation_energy": "the same sign in all, with a spread of 0.28 eV, or 4% of its mean size"}, "relaxed_structure": {"HSE06": {"bonds_angstrom": {"Hf249": {"O245": 2.09, "O262": 2.1, "O257": 2.13, "O265": 2.17, "O239": 2.17, "O244": 2.2}, "Hf226": {"O209": 2.03, "O238": 2.09, "O222": 2.1, "O216": 2.17, "O242": 2.29, "O220": 2.29}, "Hf230": {"O222": 2.02, "O246": 2.04, "O244": 2.1, "O218": 2.14, "O214": 2.26, "O240": 2.3}}, "distances_across_the_vacancy_angstrom": {"Hf226–Hf230": {"now": 3.27, "clean": 3.32}, "Hf249–Hf230": {"now": 3.4, "clean": 3.44}, "Hf249–Hf226": {"now": 3.82, "clean": 3.91}}, "largest_move_of_a_host_atom_angstrom": {"within 5 Å": 0.09, "beyond": 0.03}, "near_atoms_angstrom": {"Hf249": [-0.96, 1.05, 1.4], "Hf226": [-0.04, -1.64, -1.14], "Hf230": [1.7, 1.09, -0.71], "O244": [0.46, 2.39, 0.39], "O222": [1.69, -0.63, -1.77], "O245": [-2.59, 0.0, 0.64], "O246": [2.61, 0.14, 0.84], "O238": [-1.3, -2.48, 0.3], "O209": [-0.99, -0.61, -2.6], "O242": [1.41, -2.57, 0.37], "O214": [0.31, 1.99, -2.26], "O257": [-1.29, -0.49, 2.84], "O239": [-2.19, 2.49, 0.34], "O262": [0.22, 2.04, 2.83], "O272": [0.95, -2.04, 2.75], "Hf254": [2.66, -1.61, 1.82], "Hf227": [3.38, -1.14], "O216": [1.18, -3.05, -2.27], "O240": [3.11, 2.58, 0.33], "O220": [-1.49, -3.08, -2.18], "O265": [-2.35, 1.87, 2.84], "O218": [2.98, 1.98, -2.19]}}, "r²SCAN": {"bonds_angstrom": {"Hf249": {"O245": 2.1, "O262": 2.1, "O257": 2.13, "O265": 2.16, "O239": 2.17, "O244": 2.2}, "Hf226": {"O209": 2.02, "O238": 2.09, "O222": 2.1, "O216": 2.17, "O242": 2.28, "O220": 2.3}, "Hf230": {"O222": 2.02, "O246": 2.04, "O244": 2.11, "O218": 2.14, "O214": 2.26, "O240": 2.3}}, "distances_across_the_vacancy_angstrom": {"Hf226–Hf230": {"now": 3.28, "clean": 3.32}, "Hf249–Hf230": {"now": 3.39, "clean": 3.43}, "Hf249–Hf226": {"now": 3.82, "clean": 3.91}}, "largest_move_of_a_host_atom_angstrom": {"within 5 Å": 0.1, "beyond": 0.04}}}, "electrons": {"HSE06": {"oxide_edges_nearest_the_defect_in_the_clean_stack_eV": {"valence": -4.62}, "those_edges_as_the_layer_of_defects_shifts_them_eV": {"valence": -4.63, "conduction": 1.05}, "peaks_that_it_adds_in_that_gap": [{"eV": -1.24, "state": "filled", "states_on_the_near_atoms": 1.8, "mostly_on": ["Hf226", "Hf249", "Hf230"]}], "bader_electrons_gained_by_the_electrode": 0.0, "bader_charges": {"Hf249": 2.41, "Hf226": 2.33, "Hf230": 2.3}, "their_changes_from_the_clean_stack": {"Hf249": -0.35, "Hf226": -0.44, "Hf230": -0.48}, "spin_on_the_near_atoms_muB": 0.0, "shift_of_the_oxide's_bands_eV_by_distance_from_that_interface": {"4 Å": -0.01, "8 Å": -0.01, "11 Å": -0.01, "14 Å": -0.01, "17 Å": 0.0}}, "LAK": {"oxide_edges_nearest_the_defect_in_the_clean_stack_eV": {"valence": -3.93}, "those_edges_as_the_layer_of_defects_shifts_them_eV": {"valence": -3.93}, "peaks_that_it_adds_in_that_gap": [{"eV": -0.97, "state": "filled", "states_on_the_near_atoms": 1.8, "mostly_on": ["Hf226", "Hf249", "Hf230"]}], "bader_electrons_gained_by_the_electrode": 0.0, "bader_charges": {"Hf249": 2.4, "Hf226": 2.33, "Hf230": 2.3}, "their_changes_from_the_clean_stack": {"Hf249": -0.37, "Hf226": -0.45, "Hf230": -0.48}, "spin_on_the_near_atoms_muB": 0.0, "shift_of_the_oxide's_bands_eV_by_distance_from_that_interface": {"5 Å": 0.0, "9 Å": 0.0, "11 Å": 0.01, "14 Å": 0.0, "17 Å": 0.0}}, "r²SCAN": {"oxide_edges_nearest_the_defect_in_the_clean_stack_eV": {"valence": -3.8}, "those_edges_as_the_layer_of_defects_shifts_them_eV": {"valence": -3.79}, "peaks_that_it_adds_in_that_gap": [{"eV": -0.81, "state": "filled", "states_on_the_near_atoms": 1.8, "mostly_on": ["Hf226", "Hf249", "Hf230"]}], "bader_electrons_gained_by_the_electrode": 0.0, "bader_charges": {"Hf249": 2.35, "Hf226": 2.29, "Hf230": 2.28}, "their_changes_from_the_clean_stack": {"Hf249": -0.36, "Hf226": -0.43, "Hf230": -0.45}, "spin_on_the_near_atoms_muB": 0.0, "shift_of_the_oxide's_bands_eV_by_distance_from_that_interface": {"5 Å": 0.0, "9 Å": 0.0, "11 Å": 0.01, "14 Å": 0.01, "17 Å": 0.0}}}, "run_times": ["search of the defect's forms with the learned potential PET-MAD, 5 runs (287 to 289 atoms): 107 to 526 s each on 16 vCPUs (AMD EPYC).", "relaxation with r²SCAN, 15 runs (287 to 289 atoms): 193 to 706 s each on 16 vCPUs (AMD EPYC).", "single point with r²SCAN, 12 runs (287 to 289 atoms): 289 to 1,365 s each on 32 vCPUs (AMD EPYC, Intel Xeon).", "relaxation with r²SCAN, 4 runs (287 atoms): 352 to 1,246 s each on 32 vCPUs (AMD EPYC).", "relaxations with a learned potential, and not DFT, 5 runs (287 to 289 atoms): 9 to 16 s each on one shared H100.", "single point with HSE06, 7 runs (287 to 289 atoms): 202 to 314 s each on one H200.", "relaxation with HSE06, 4 runs (287 to 288 atoms): 38 to 133 s each on one H200.", "single point with LAK, 6 runs (287 to 289 atoms): 754 to 1,421 s each on 32 vCPUs (AMD EPYC, Intel Xeon).", "survey of an interstitial's places with the learned potential PET-MAD, 2 runs (289 atoms): 107 to 185 s each on 16 vCPUs (AMD EPYC).", "single point with PBEsol, 5 runs (287 to 289 atoms): 450 to 1,137 s each on 32 vCPUs (AMD EPYC)."]}